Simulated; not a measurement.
{"formula": "Zn3MoN4", "space_group": "Pmn2_1", "property": "vacancy", "of": {"defect": "N vacancy", "site": ["N", "2a", 0, 0.8289, 0.1505], "charge": 0}, "method": {"name": "r²SCAN supercell, relaxed in a fixed cell", "program": "dft", "known_error": "In 25 pure metals the vacancy's energy was 0.3 eV from the measured one on average and up to 1.1 eV off, and five vacancies other than O's in compounds with a gap were 0.2 to 1.1 eV too low; no alloy or metallic compound was checked, and of magnetic compounds only two oxides, whose O vacancies were 0.3 and 0.9 eV too high."}, "notes": ["It is in a supercell of 64 atoms that repeats every 10.1 Å.", "In the compound the chemical potential of N is at most its element's, and wherever it is lower, the vacancy costs less by as much.", "Only the neutral defect was calculated, though in a crystal with a gap a charged one may cost less.", "An element's sites are numbered in the order in which the structure lists them.", "The remaining notes are on the crystal's structure and ground state.", "The gap in r²SCAN is typically 20 to 30% too narrow, by our tests."], "values": {"formation_energy_with_its_atom_put_in_its_element_eV": 2.82, "the_same_with_no_atom_moved_eV": 3.02, "element_as": "N₂ molecules", "change_of_net_moment_muB": 1.0}, "structure": {"cell": {"a": 6.499, "b": 5.622, "c": 5.297}, "sites": [["Zn", "2a", 0, 0.1669, 0], ["Zn", "4b", 0.2486, 0.3323, 0.4989], ["Mo", "2a", 0, 0.8299, 0.5001], ["N", "2a", 0, 0.1429, 0.6163], ["N", "2a", 0, 0.8289, 0.1505], ["N", "4b", 0.2368, 0.6735, 0.6158]], "relaxed_in": "r²SCAN", "starting_structure": "a calculated one from the Materials Project"}, "ground_state": {"method": "r²SCAN", "program": "dft", "energy_above_hull_meV_per_atom": 0, "magnetic_order": "none"}, "notes_on_the_results": {"notes": ["Of the sites that DFT relaxed, the cheapest is N2.", "Relaxing moves the nearest atoms: 1 Mo by 0.06 Å inwards; 3 Zn by 0.14 Å inwards.", "The crystal's gap in r²SCAN is 2.46 eV, and the vacancy leaves 1.0 electrons in it, about 1.5 eV above the valence band, and 1.0 empty states in it, about 2.0 eV above the valence band. Further empty levels lie down to about 0.2 eV under the conduction band.", "A learned potential (PET-OMat) gave DFT its first guesses, and found no other low minimum by pushing the atoms around this vacancy. Also relaxed: N1, 0.17 eV higher (its largest move is Zn's 0.15 Å and its highest filled level lies about 1.5 eV above the valence band); N3, 0.19 eV higher (its largest move is Zn's 0.19 Å and its highest filled level lies about 1.6 eV above the valence band)."]}, "run_times": {"this_property": ["The learned potential PET-OMat, relaxations of a supercell with a vacancy (63 atoms, 3 defect positions): 69 s on 16 vCPUs (AMD EPYC).", "r²SCAN relaxation in a fixed cell, 7 runs (2×2×2 k-mesh): from 19 s (63 atoms, 6 steps) to 95 s (63 atoms, spin-polarised, 11 steps) on 16 vCPUs (AMD EPYC), summing to 4.2 min.", "r²SCAN single point, 10 runs (63 atoms, spin-polarised): from 13 s (2×2×2 k-mesh) to 47 s (3×3×3 k-mesh) on 16 vCPUs (AMD EPYC), summing to 4.3 min.", "r²SCAN single point, 2 runs (16 atoms): 9 s (32 k-points) and 15 s (108 k-points) on 4 vCPUs (Intel Xeon).", "Together these used 2.6 vCPU-hours.", "Its runs, timed or not, include those on the perfect crystal, but not any shared ones behind its element's energy."]}}